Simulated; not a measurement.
{"formula": "AgGaTeSe", "space_group": "Cc", "property": "point defect", "of": {"defect": "N on Se's site"}, "method": {"name": "HSE06 supercell at one k-point, with the atoms held where r²SCAN+rVV10 left them after a search in PBEsol, and corrected for its size", "program": "VASP 6.6.1, with our DFT code for the band gap and the permittivities, and pydefect 0.10.1 for the correction", "known_error": "Only two deep acceptors' levels were checked, which were 0.06 and 0.13 eV deeper than measured."}, "notes": ["Charges from +1 to −1 were calculated, in a supercell of 48 atoms whose images lie 11.2 Å apart. There, at one mean-value k-point, away from Γ, VASP relaxed ten defect structures with PBEsol, and then, with r²SCAN+rVV10, the best at each charge that the defect held. A relaxation stops, often at its first step in the second functional, once it is predicted to gain under 4 meV more in the first or 8 meV in the second, and that gain is counted. One that runs out of steps may have up to 50 meV left. The size correction (after Kumagai and Oba) uses a static permittivity of 11.2 to 11.7 by axis.", "Only the nearest neighbours are listed, so longer bonds may be left out.", "A shallow level's depth isn't the hybrid's own, since the model takes its mass and permittivity from the study in r²SCAN.", "The remaining notes are on the crystal's structure and ground state.", "r²SCAN+rVV10 puts Cu's and Ag's filled d levels too high, so such a compound's gap is typically 0.6 to 1.1 eV too narrow, and can close."], "values": {"host_band_gap_eV": 1.29, "stable_charges": [0, -1], "transition_levels": [{"charges": "0/-1", "above_valence_band_eV": 0.03, "below_conduction_band_eV": 1.26, "kind": "shallow acceptor"}]}, "structure": {"cell": {"a": 8.706, "b": 8.704, "c": 7.113, "beta": 126.12}, "sites": [["Ag", "4a", 0, 0.135, 0], ["Ga", "4a", 0.0229, 0.3848, 0.4991], ["Te", "4a", 0.152, 0.1351, 0.7505], ["Se", "4a", 0.1268, 0.3899, 0.2485]], "relaxed_in": "r²SCAN+rVV10", "starting_structure": "a calculated one from the Open Quantum Materials Database"}, "ground_state": {"method": "r²SCAN+rVV10", "program": "our DFT code", "energy_above_hull_meV_per_atom": 12, "magnetic_order": "none"}, "notes_on_the_results": {"notes": ["VASP then ran HSE06 on two of the defect's structures and on the perfect cell, with the atoms held. Those are the states that were stable in r²SCAN or might become so, and the hybrid hasn't tested any other charge. The valence-band top is the perfect cell's highest level, moved by r²SCAN's step from its k-point to the true top, and the gap of 1.3 eV is HSE06's by our DFT code. These values leave out spin–orbit coupling, which narrows the ground state's gap by 0.09 eV.", "As the Fermi level rises through the gap, the defect's charge goes from 0 to −1. (0/−1) is shallow: no deeper state of its hole was found, and a hydrogen-like model with a calculated band mass of 0.32 free-electron masses binds it by roughly 0.033 eV. No positive state was found to be stable in the gap.", "Counting from the valence-band top, the study from r²SCAN+rVV10's energies, in the same gap, has (0/−1) shallow, about 0.033 eV from the valence-band top by a hydrogen-like model.", "At a charge of −1, it has 2 Ga at 1.89 Å and 2 Ag at 2.24 Å, where Se had 2 Ga at 2.43 Å and 2 Ag at 2.64 Å, and lies 0.3 Å off the site."]}, "run_times": {"this_property": ["Our DFT code, r²SCAN single point, 2 runs (8 atoms): 15 s (48 k-points) and 31 s (180 k-points) on 4 vCPUs (AMD EPYC).", "Our DFT code, r²SCAN single point with band energies (8 atoms, 5×5×5 k-mesh, bands at 171 k-points): 18 s on 16 vCPUs (AMD EPYC).", "Our DFT code, r²SCAN single point with band energies, 2 runs (8 atoms): 15 s (80 k-points, bands at 4 k-points) and 20 s (5×5×5 k-mesh, bands at 5 k-points) on 4 vCPUs (AMD EPYC).", "Our DFT code, HSE06 single point with band energies (8 atoms, 75 k-points, bands at 1 k-point): 1.8 min on 16 vCPUs (AMD EPYC).", "Our DFT code, HSE06 single point (8 atoms, 75 k-points): 94 s on 16 vCPUs (AMD EPYC).", "Our DFT code, r²SCAN DFPT Γ-point phonons, permittivity and Born charges with their ground state (8 atoms, 5×5×5 k-mesh, 294-point k-mesh for the density and further k-points of its own for the field's response): 3.2 min on 16 vCPUs (AMD EPYC).", "pydefect, finite-size charge corrections, 10 runs: 2 to 3 s each on 4 vCPUs (AMD EPYC), summing to 23 s.", "Its runs, timed or not, include those on the perfect crystal, and the semilocal search for the defect's structures."]}}